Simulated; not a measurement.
{"formula": "NaI", "space_group": "Fm-3m", "property": "band gap under pressure", "method": {"name": "r²SCAN+rVV10, from cells of slightly less and more volume with the shape and atoms relaxed, at 0 K", "program": "dft", "known_error": "In our tests of r²SCAN on nine mostly stiff crystals without moments, the gap's dE/d ln V was on average 1.0 eV from the measured one and its dE/dP 7 meV per GPa, though a soft crystal's error per GPa can be many times that."}, "notes": ["The slopes leave out spin–orbit coupling, which can change them.", "The remaining notes are on the crystal's structure and ground state.", "The gap of a halide in r²SCAN+rVV10 is typically 25 to 35% too narrow, by our tests.", "With spin–orbit coupling a gap in r²SCAN+rVV10 is usually too narrow, so it needn't be nearer the real one than the gap without."], "structure": {"cell": {"a": 6.396}, "sites": [["Na", "4a", 0, 0, 0], ["I", "4b", 0.5, 0.5, 0.5]], "relaxed_in": "r²SCAN+rVV10", "starting_structure": "a measured one from the Crystallography Open Database"}, "values": {"gap_slope_with_pressure_meV_per_GPa": 174, "gap_slope_with_log_volume_eV": -3.29, "least_direct_gap_slope_with_log_volume_eV": -3.29, "hydrostatic_bulk_modulus_GPa": 18.9}, "measured": ["The measured bulk modulus is 17.9 GPa, at 4.2 K (quoted by Doll and Stoll, arXiv:cond-mat/9801031, 1998).", "Another published value of the bulk modulus is 16.1 GPa, at room temperature, from an average of tabulated values (assessed by Solovyeva and von Lilienfeld, arXiv:1605.08080, 2016).", "Crystals usually soften as they warm, so a modulus that is measured at room temperature tends to lie below the true one at 0 K.", "Measured: bulk modulus 15 GPa (cubic, polycrystal, 293 K).", "Measured: bulk modulus 15.1 GPa (rocksalt, 293 K).", "Measured: bulk modulus 15.1 GPa (NaCl structure, 298 K, adiabatic).", "Measured: pressure slope of the gap 143 meV/GPa (NaCl structure, from shift of lowest exciton absorption peak, up to 3 kbar, UV absorption under pressure)."], "ground_state": {"method": "r²SCAN+rVV10", "program": "dft", "energy_above_hull_meV_per_atom": 0, "band_gap_eV": 4.47, "band_gap_with_spin_orbit_eV": 4.13, "magnetic_order": "none"}, "notes_on_the_results": {"notes": ["With 2% less and more volume (steps of 0.02 in ln V), and the shape and atoms relaxed, the pressure changes by +0.40 and −0.36 GPa, which is a bulk modulus of 18.9 GPa.", "The r²SCAN+rVV10 gap changes by +67 meV when squeezed and by −65 meV when stretched, so dE/d ln V is −3.29 eV and dE/dP is 174.1 meV per GPa.", "The gap stays direct, so the least direct gap has nearly the same slope."]}, "run_times": {"this_property": ["r²SCAN+rVV10 relaxation in a fixed cell, 3 runs (2 atoms, 8×8×8 k-mesh, 1 step): 5 to 6 s each on 4 vCPUs (AMD EPYC), summing to 16 s.", "r²SCAN+rVV10 single point with band energies, 3 runs (2 atoms, 5×5×5 k-mesh, bands at 32 k-points): 4 to 6 s each on 4 vCPUs (AMD EPYC), summing to 15 s.", "Together these used 2.1 vCPU-minutes."]}}